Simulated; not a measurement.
{"material": "amorphous Y₂O₃", "defect": "Au in place of Y", "method": "These results are calculated by density functional theory, in the hybrid HSE06 unless a key names another functional. The film is modelled by 6 periodic cells, with no surface, which were chosen from 12 for a low energy and a wide gap. First the learned potential PET-MAD-S 1.6 quenched them from the melt at about 600 K/ps, with springs to keep hot anions from pairing. r²SCAN then aged each by keeping whichever of over 100 local disturbances lowered it, and r²SCAN+rVV10 relaxed it to zero stress. Plain r²SCAN then relaxed its atoms once more. Each site is a random Y atom of a cell. The film only relaxes about the defect, and isn't melted or annealed with it, so an impurity that was there during growth may be bonded otherwise. Our plane-wave PAW DFT code relaxed each charge at fixed volume and spin, first in r²SCAN (500 eV) from distorted starts and from the neighbouring charges' structures, and then in HSE06 (450 eV) from the best of those, at the k-point (¼, ¼, ¼), with Γ too for the band edges. Spin–orbit coupling and zero-point motion are left out. Charged cells have Kumagai and Oba's correction, and vertical levels that of Gake et al., both in our own code, with the film's dielectric constants from perturbation theory in r²SCAN, at Γ in one to three of its cells.", "known_error": "In our tests, mostly on vacancies, H and main-group guests in oxides and nitrides, a site's thermodynamic level in HSE06 moved by 0.05 eV in VASP at the same structures (root mean square), by 0.2 in a cell four times as large, and by 0.2 with 60% more starts, which moved a mean of six sites by 0.1. Most hardly moved, and a few by 1 eV or more. Those starts moved HSE06's vertical levels by 0.4 eV, and formation energies in both HSE06 and r²SCAN by 0.2, apart from two sites in Si₃N₄. Where we compared them, HSE06's gaps of such cells lay from about 1.5 eV under measured ones (SiO₂ and AlN) to about 1 over (Nb₂O₅), so whether a level near an edge is in a real film's gap isn't settled.", "check_against_measurements": "In HSE06, eleven vertical levels in amorphous oxides were 0.9 eV from measured absorption, photoemission and detrapping energies (root mean square), which misses our bar of 0.6, though an absorption also has the attraction that these leave out. The error in a change was 1.2 eV, against 2.1 for predicting none. HSE06's thermodynamic levels in two silicate glasses failed against redox potentials in melts: under 80% of pairs were in order, and changes were worse than predicting none. A melt compensates each charge and these cells don't, and the errors follow the defect's charge, by about 1 eV for each unit.", "definitions": "A level is the Fermi level at which two relaxed charges are equal in energy, whatever barrier lies between them. A vertical level keeps the atoms of its first charge, and has no attraction between electron and hole. Each method's edges are its own highest filled and lowest empty levels of the same cell with nothing added. They can be tail states, and they and the film's own traps can lie on the miscoordinated atoms that a fast quench leaves. U is the level at which a charge gains an electron less that at which it loses one. It is given only at sites where every carrier is on or beside the defect, and the spin on the Au changes in both steps with no bond between anions made or broken, so its mean needn't be the difference of the mean levels. A carrier counts as spread if under about half of it lies in a sphere of 15 atoms' volume. So small a cell can't hold a shallow, hydrogen-like state. A state with no unpaired electron is spin-restricted. Each method has its own state of each charge, which is the lowest that it found, except that one with a spread carrier has to be 0.7 eV lower to count, and one with a carrier trapped elsewhere 0.5 eV. Charges that weren't tried can be lower, as the film itself can trap further carriers. A bond is any contact within 0.45 Å of the covalent radii's sum that no third atom bridges at over 80°. Formation energies have the Fermi level at the method's own valence edge, and exchange atoms with fcc Au and hcp Y. They leave out what the glass itself gained, where undoing the defect shows a gain. If the Au held all the change, its formal valence would be the charge plus 3. An atom's spin or share is that in its Voronoi cell.", "charges_tried": ["+1", "0", "−1", "−2"], "site": "3 of 6", "place_angstrom": [4.18, 7.09, 7.9], "bonds_of_the_Y_that_was_there_in_r2scan": "O at 2.22, O at 2.24, O at 2.25, O at 2.27, O at 2.29, O at 2.33 Å", "the_host_cells_atoms_by_number_of_bonds_in_r2scan": {"O": {"3": 8, "4": 50, "5": 5}, "Y": {"5": 8, "6": 29, "7": 5}}, "structure_before_relaxing_made_from_the_r2scan_host": {"lattice_angstrom": [[11.461, 0.265, 0.094], [0.265, 11.883, 0.125], [0.094, 0.125, 11.383]], "positions_angstrom": {"O1": [6.71, 1.31, 3.44], "O2": [4.58, 6.41, 10.09], "O3": [4.72, 5.18, 1.33], "O4": [3.62, 2.58, 8.12], "O5": [1.41, 2.02, 0.9], "O6": [9.84, 6.15, 3.15], "O7": [6.94, 0.76, 10.71], "O8": [3.59, 11.79, 5.67], "O9": [6.37, 10.37, 5.08], "O10": [2.15, 11.18, 8.25], "O11": [0.48, 10.54, 5.51], "O12": [2.15, 4.86, 11.24], "O13": [4.15, 1.92, 2.2], "O14": [1.6, 4.61, 2.91], "O15": [4.21, 11.12, 2.87], "O16": [2.88, 2.6, 5.21], "O17": [5.67, 2.54, 5.7], "O18": [8.7, 9.06, 3.64], "O19": [7.42, 6.36, 9.62], "O20": [11.04, 9.71, 8.73], "O21": [11.28, 8.02, 6.42], "O22": [7.31, 3.06, 0.83], "O23": [10.63, 5.05, 0.71], "O24": [3.86, 7.91, 2.62], "O25": [1.41, 9.98, 10.68], "O26": [9.98, 2.4, 0.68], "O27": [8.78, 3.75, 6.61], "O28": [8.49, 0.6, 5.7], "O29": [8.32, 6.71, 6.5], "O30": [1.1, 4.23, 8.65], "O31": [-0.27, 1.74, 9.38], "O32": [0.36, 8.18, 3.08], "O33": [2.91, 9.12, 5.62], "O34": [4.68, 5.31, 4.42], "O35": [1.42, 7.47, 0.61], "O36": [7.16, 11.08, 1.8], "O37": [1.02, 0.93, 3.74], "O38": [6.87, 3.22, 9.31], "O39": [7.2, 8.75, 0.53], "O40": [5.21, 5.1, 7.82], "O41": [10.17, 2.69, 3.69], "O42": [10.24, 11.42, 3.48], "O43": [10.7, 6.84, 9.01], "O44": [4.76, 9.11, 8.6], "O45": [5.89, 11.78, 7.91], "O46": [9.0, 0.25, 9.08], "O47": [8.81, 9.64, 6.3], "O48": [10.35, 11.24, 0.39], "O49": [10.15, 7.96, 0.41], "O50": [6.57, 7.58, 3.22], "O51": [7.8, 4.4, 3.88], "O52": [0.31, 1.78, 6.39], "O53": [4.58, 9.03, 11.45], "O54": [4.51, 3.21, 10.85], "O55": [9.44, 4.22, 9.52], "O56": [1.48, 11.01, 1.97], "O57": [2.05, 7.65, 8.48], "O58": [11.37, 4.82, 5.98], "O59": [4.24, 12.1, 10.81], "O60": [2.87, 5.96, 6.44], "O61": [7.75, 5.72, 1.06], "O62": [5.25, 7.91, 6.1], "O63": [7.92, 9.5, 9.15], "Y64": [11.04, 1.03, 2.0], "Y65": [9.46, 8.31, 7.87], "Y66": [5.46, 9.4, 2.04], "Y67": [8.03, 11.24, 3.84], "Y68": [7.23, 8.31, 5.23], "Y69": [8.01, 11.31, 7.62], "Y70": [7.66, 2.53, 5.04], "Y71": [4.81, 10.2, 6.58], "Y72": [10.77, 3.45, 7.81], "Y73": [10.59, 9.27, 4.7], "Y74": [9.08, 3.98, 2.0], "Y75": [9.42, 5.37, 5.15], "Y76": [1.3, 9.39, 7.14], "Y77": [3.5, 6.97, 0.63], "Y78": [10.61, 0.78, 5.13], "Y79": [6.14, 5.49, 2.93], "Y80": [0.55, 7.94, 10.06], "Y81": [7.42, 4.87, 7.98], "Y82": [0.34, 3.37, 10.84], "Y83": [11.73, 9.68, 1.36], "Y84": [3.05, 3.69, 1.46], "Y85": [4.22, 4.07, 6.13], "Y86": [2.85, 0.4, 1.17], "Y87": [11.43, 11.69, 9.73], "Y88": [8.35, 10.78, 11.15], "Y89": [3.31, 4.37, 9.44], "Y90": [0.86, 6.01, 7.26], "Y91": [8.53, 7.68, 1.98], "Y92": [6.23, 4.71, 11.03], "Y93": [2.33, 1.22, 7.0], "Y94": [0.31, 6.13, 2.0], "Y95": [6.3, 8.26, 10.08], "Y96": [3.45, 10.3, 9.93], "Y97": [6.14, 1.29, 1.32], "Y98": [5.28, 1.55, 9.31], "Y99": [0.92, 3.1, 4.39], "Y100": [3.65, 7.23, 4.65], "Y101": [4.55, 1.22, 4.29], "Y102": [9.39, 6.13, 10.63], "Y103": [8.68, 2.21, 10.31], "Y104": [2.3, 10.75, 4.1], "Au105": [4.18, 7.09, 7.9]}}, "gap_in_hse06_ev": 5.29, "gap_in_r2scan_ev": 4.3, "levels": [{"charges": "+1/0", "above_valence_edge_in_hse06_ev": 0.87, "below_conduction_edge_in_hse06_ev": 4.42, "above_valence_edge_in_r2scan_ev": 0.23, "notes_on_hse06": ["Here a carrier lies mainly on the film's atoms beyond the defect's first neighbours at charge +1, in a trap that the film has anyway or that the defect made."]}, {"charges": "0/−1", "above_valence_edge_in_hse06_ev": 2.78, "below_conduction_edge_in_hse06_ev": 2.51, "above_valence_edge_in_r2scan_ev": 2.03}, {"charges": "−1/−2", "above_valence_edge_in_hse06_ev": 2.34, "below_conduction_edge_in_hse06_ev": 2.95, "above_valence_edge_in_r2scan_ev": 1.64}, {"charges": "0/−2", "above_valence_edge_in_hse06_ev": 2.56, "below_conduction_edge_in_hse06_ev": 2.73, "above_valence_edge_in_r2scan_ev": 1.84}], "vertical_levels": [{"from_charge": "0", "to_charge": "−1", "above_valence_edge_in_hse06_ev": 4.36, "below_conduction_edge_in_hse06_ev": 0.93}, {"from_charge": "−1", "to_charge": "0", "above_valence_edge_in_hse06_ev": 1.24, "below_conduction_edge_in_hse06_ev": 4.05}, {"from_charge": "−1", "to_charge": "−2", "above_valence_edge_in_hse06_ev": 4.33, "below_conduction_edge_in_hse06_ev": 0.96}, {"from_charge": "−2", "to_charge": "−1", "above_valence_edge_in_hse06_ev": 0.52, "below_conduction_edge_in_hse06_ev": 4.77}], "u_by_charge_in_hse06_ev": {"−1": -0.44}, "states_in_hse06": [{"charge": "+1", "unpaired_electrons": 1, "carriers": "some trapped elsewhere in the film", "lowest_of_the_charges_tried_at_fermi_levels": "below 0.87 eV", "formation_energy_in_r2scan_ev": 8.66, "correction_included_in_hse06_ev": 0.1, "bonds_of_the_added_Au": "O at 1.98, O at 2.00, O at 2.01, O at 2.03 Å", "atoms_with_most_spin": [{"atom": "O37", "spin": 0.75, "from_the_added_atom_angstrom": 7.8, "bonds": "Y at 2.32, Y at 2.58, Y at 2.62, Y at 2.67, Y at 2.83 Å"}, {"atom": "O56", "spin": 0.21, "from_the_added_atom_angstrom": 7.5, "bonds": "Y at 2.18, Y at 2.21, Y at 2.31, Y at 2.31 Å"}], "other_minima": [{"uncorrected_energy_over_this_in_hse06_ev": 0.24, "unpaired_electrons": 1}, {"uncorrected_energy_over_this_in_hse06_ev": 0.56, "unpaired_electrons": 1}], "unpaired_electrons_tried_in_either_method": [1, 3], "starts": {"HSE06": 3, "r²SCAN": 14}, "largest_force_ev_per_angstrom": 0.033, "relaxed_positions_of_atoms_that_moved_over_0.15_angstrom": {"O9": [6.21, 10.18, 4.92], "O24": [3.82, 8.03, 2.78], "O31": [-0.15, 1.72, 9.25], "O34": [4.89, 5.32, 4.54], "O37": [1.35, 0.76, 3.58], "O41": [10.42, 2.59, 3.56], "O52": [0.34, 1.8, 6.24], "O54": [4.44, 3.33, 10.75], "O56": [1.41, 11.06, 2.1], "O57": [1.9, 7.62, 8.42], "O60": [2.62, 5.71, 6.08], "O62": [5.32, 7.81, 6.33], "Y66": [5.54, 9.42, 2.19], "Y70": [7.52, 2.5, 5.13], "Y77": [3.54, 7.12, 0.78], "Y89": [3.22, 4.51, 9.33], "Y95": [6.4, 8.32, 10.19], "Y99": [0.91, 3.28, 4.37], "Y100": [3.71, 7.13, 4.83], "Y104": [2.47, 10.52, 4.09], "Au105": [4.84, 7.09, 8.14]}}, {"charge": "0", "unpaired_electrons": 0, "carriers": "on or beside the defect", "lowest_of_the_charges_tried_at_fermi_levels": "above 0.87 eV and below 2.56 eV", "formation_energy_in_r2scan_ev": 8.89, "bonds_of_the_added_Au": "O at 1.98, O at 2.00, O at 2.00, O at 2.03 Å", "unpaired_electrons_tried_in_either_method": [0, 2], "starts": {"HSE06": 1, "r²SCAN": 12}, "largest_force_ev_per_angstrom": 0.007, "relaxed_positions_of_atoms_that_moved_over_0.15_angstrom": {"O9": [6.27, 10.25, 5.05], "O10": [2.47, 11.07, 8.1], "O34": [4.82, 5.36, 4.5], "O60": [2.66, 5.78, 6.14], "O62": [5.27, 7.82, 6.29], "Y89": [3.25, 4.49, 9.36], "Au105": [4.86, 7.08, 8.11]}}, {"charge": "−1", "unpaired_electrons": 1, "carriers": "on or beside the defect", "formation_energy_in_r2scan_ev": 10.92, "correction_included_in_hse06_ev": 0.08, "bonds_of_the_added_Au": "O at 2.07, O at 2.12, O at 2.20, O at 2.31 Å", "atoms_with_most_spin": [{"atom": "Au105", "spin": 0.48}, {"atom": "O2", "spin": 0.17, "from_the_added_atom_angstrom": 2.3, "bonds": "Y at 2.26, Au at 2.31, Y at 2.41, Y at 2.43, Y at 2.53 Å"}, {"atom": "O62", "spin": 0.15, "from_the_added_atom_angstrom": 2.2, "bonds": "Y at 2.18, Au at 2.20, Y at 2.22, Y at 2.31 Å"}], "unpaired_electrons_tried_in_either_method": [1], "starts": {"HSE06": 1, "r²SCAN": 13}, "largest_force_ev_per_angstrom": 0.037, "relaxed_positions_of_atoms_that_moved_over_0.15_angstrom": {"O2": [4.66, 6.32, 10.21], "O24": [3.97, 7.76, 2.66], "O34": [4.91, 5.4, 4.59], "O60": [2.66, 5.77, 6.11], "Au105": [4.77, 7.05, 8.02]}}, {"charge": "−2", "unpaired_electrons": 0, "carriers": "on or beside the defect", "lowest_of_the_charges_tried_at_fermi_levels": "above 2.56 eV", "formation_energy_in_r2scan_ev": 12.57, "correction_included_in_hse06_ev": 0.36, "bonds_of_the_added_Au": "O at 1.99, O at 2.00, Y at 3.16 Å", "other_minima": [{"uncorrected_energy_over_this_in_hse06_ev": 0.28, "unpaired_electrons": 0}], "unpaired_electrons_tried_in_either_method": [0, 2], "starts": {"HSE06": 2, "r²SCAN": 11}, "largest_force_ev_per_angstrom": 0.026, "relaxed_positions_of_atoms_that_moved_over_0.15_angstrom": {"O2": [4.71, 6.26, 10.38], "O3": [4.73, 5.02, 1.49], "O9": [6.53, 10.53, 5.29], "O24": [4.0, 7.66, 2.68], "O29": [8.43, 6.83, 6.39], "O34": [4.9, 5.42, 4.64], "O39": [7.13, 8.67, 0.41], "O40": [5.23, 4.85, 8.06], "O44": [4.75, 9.28, 8.64], "O47": [8.94, 9.71, 6.25], "O48": [10.23, 11.14, 0.31], "O60": [2.63, 5.7, 6.09], "O62": [5.32, 8.17, 5.93], "Y68": [7.35, 8.42, 5.2], "Y81": [7.49, 4.73, 8.1], "Y88": [8.25, 10.68, 11.03], "Y89": [3.36, 4.53, 9.45], "Y95": [6.09, 8.11, 9.93], "Au105": [5.31, 6.66, 7.23]}}]}